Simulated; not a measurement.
{"series": "decomposition of an adsorbed fragment, as the site changes (reaction: PH* → P* + H*; crystal: Ge; face: (001)-2×1; cover of the other sites: none)", "what_changes": "the site", "about": "These values are gathered from the members' own records, and the series may have further members that aren't given here. A pair of members is compared in the methods that have both. The methods disagree on it if two put it in opposite orders, each by more than any stated margin, and it's otherwise too close to tell if one is within that margin. Signs are counted likewise. A percentage is null where the mean size is within the margin. Agreement between methods doesn't show that they're right.", "quantities": [{"quantity": "the reaction energy, in eV", "methods_and_checks": ["Plane-wave PAW DFT on slabs in the DFT code, with no zero-point terms. A learned potential proposed the structures, r²SCAN+rVV10 converged them, and any other method is a single point on those. This sort of step missed our check against measurements. Against a barrier that we estimated from the measured lifetime of SiH₃ on Si(001) and an assumed prefactor, with zero-point terms added and the lowest of our mechanisms, r²SCAN+rVV10 was 0.34 eV too low (36% of its size). On the same structures the error was 0.34 eV (37%) in HSE06-D3(BJ), 0.53 eV (56%) in rev-vdW-DF2, 0.40 eV (43%) in RPBE. RPBE has no dispersion term, so can put a state that dispersion binds, as it does a large adsorbed molecule, far too high. The methods' agreement is therefore also counted without it."], "members": [{"member": "bridging neighbouring atoms of two dimers in one row (Ge and Ge)", "note": "Its own record lists a doubt.", "r²SCAN+rVV10": -0.26, "HSE06-D3(BJ)": -0.17, "rev-vdW-DF2": -0.09, "RPBE": -0.11}, {"member": "bridging the two atoms of one dimer (Ge and Ge)", "note": "Its own record lists a doubt.", "r²SCAN+rVV10": 0.27, "HSE06-D3(BJ)": 0.32, "rev-vdW-DF2": 0.19, "RPBE": 0.26}], "agreement": {"margin": 0.03, "all methods but RPBE": {"on_each_member's_sign": {"agree": 2, "disagree": 0}, "on_each_pair's_order": {"agree": 1, "disagree": 0}}, "all methods": {"on_each_member's_sign": {"agree": 2, "disagree": 0}, "on_each_pair's_order": {"agree": 1, "disagree": 0}}, "HSE06-D3(BJ) against r²SCAN+rVV10": {"on_each_member's_sign": {"agree": 2, "disagree": 0}, "on_each_pair's_order": {"agree": 1, "disagree": 0}, "mean_difference": 0.07, "mean_absolute_difference_as_percent_of_the_mean_size": 26.4, "mean_absolute_difference_in_changes_between_members_as_percent_of_their_mean_size": 7.5}, "rev-vdW-DF2 against r²SCAN+rVV10": {"on_each_member's_sign": {"agree": 2, "disagree": 0}, "on_each_pair's_order": {"agree": 1, "disagree": 0}, "mean_difference": 0.045, "mean_absolute_difference_as_percent_of_the_mean_size": 47.2, "mean_absolute_difference_in_changes_between_members_as_percent_of_their_mean_size": 47.2}, "RPBE against r²SCAN+rVV10": {"on_each_member's_sign": {"agree": 2, "disagree": 0}, "on_each_pair's_order": {"agree": 1, "disagree": 0}, "mean_difference": 0.07, "mean_absolute_difference_as_percent_of_the_mean_size": 30.2, "mean_absolute_difference_in_changes_between_members_as_percent_of_their_mean_size": 30.2}}}]}